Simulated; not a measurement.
{"material": "amorphous Zr₆₃Si₂₃Ba₁₄ oxide", "family": "amorphous high-κ oxides", "design": {"base": "Zr", "second": "Ba", "second_percent": 14, "third": "Si", "third_percent": 23, "fourth": null, "fourth_percent": 0, "nitrogen": 0}, "nominal_atomic_percent": {"Ba": 4.9, "O": 65.03, "Si": 8.04, "Zr": 22.03}, "method": "One cell of this glass, which learned potentials quenched from the melt and DFT then relaxed. One cell's values scatter about the glass's. Springs kept the hot anions from pairing. So fast a quench leaves more disorder than a real glass has, and the composition may really crystallise or unmix. VASP then calculated the cells in r²SCAN+rVV10 at one k-point, without spin. A cell counts as relaxed if no force is over 0.15 eV/Å. A learned potential proposes how the ions follow a strain or a field, and directions in which it slides are pinned. That can leave one cell's modulus a fifth too high. The moduli are Voigt's averages, an upper bound. Neighbours are counted within 1.32 times the cation's usual distance to its three nearest anions, and their means are over the cations. The mean bond length averages each kind of bond's median. The formation energy is from the elements' crystals and molecules, whose runs had their own cutoff and k-meshes, with no correction. The electrons' responses are plain r²SCAN's. The spectrum is of independent electrons on a finer mesh, with the empty bands raised by HSE06's shift. Tauc's line is fitted where α is 30,000 to 200,000 per cm, and no gap is given where it ends well below the cells' lowest transitions. The index is at 633 nm, from ε∞ in a finite field, with that spectrum's dispersion.", "check_against_measurements": {"summary": "Against measurements on dense films and bulk glasses of oxides and oxynitrides, this method's mean error, and its root-mean-square error in a change, were: density 1% low and 5% (45 cases); Young's modulus 18% low and 21% (29 cases); index 1% high and 3% (34 cases); dielectric constant κ 3% low and 37% (76 cases); Tauc gap 13% low and 23% (31 cases, and 1 with no value). Over amorphous materials of all sorts, they were 1% high and 2% for 50 bond lengths, and 1% high and 13% for 53 coordination numbers. No formation energy or thermal conductivity was compared.", "properties": {"density": {"bar": "met", "least_change_taken_as_resolved": "12%"}, "Young's modulus": {"bar": "missed, with an error in a change of 21% (23% among films), against a bar of 11% and 64% for predicting no change", "least_change_taken_as_resolved": "26%"}, "refractive index": {"bar": "missed, with an error in a change of 4.1% among films, against a bar of 3.5% and 19% for predicting no change", "least_change_taken_as_resolved": "7%"}, "dielectric constant κ": {"bar": "missed, with an error in a change of 37% (45% among films), against a bar of 15% and 90% for predicting no change", "least_change_taken_as_resolved": "57%"}, "Tauc gap": {"bar": "missed, with an error in a change of 23%, against a bar of 9% and 39% for predicting no change", "least_change_taken_as_resolved": "26%"}, "mean bond length": {"bar": "missed, with an error in a change of 2.7% among films, against a bar of 2% and 22% for predicting no change", "least_change_taken_as_resolved": "4%"}, "mean coordination number": {"bar": "missed, with an error in a change of 13% (15% among films), against a bar of 10% and 69% for predicting no change", "least_change_taken_as_resolved": "17%"}}}, "known_limit": "In the comparison with measurements, five of nine films with much La or Zr had a calculated κ of 1.6 to 1.8 times the measured one, though two of LaLuO₃ had a third too little. So a rise in κ that comes from adding either may not be real.", "atoms_in_the_cell": {"Ba": 5, "O": 65, "Si": 8, "Zr": 22}, "density_g_per_cm3": 4.864, "youngs_modulus_gpa": 101.932, "mean_coordination": 6.143, "mean_bond_length_angstrom": 2.175, "formation_energy_ev_per_atom": -3.477, "static_dielectric_constant": 15.35, "refractive_index": 1.977, "tauc_gap_ev": 5.238, "bulk_modulus_gpa": 90.249, "shear_modulus_gpa": 38.853, "electronic_dielectric_constant": 3.797, "hse06_gap_between_levels_at_gamma_ev": 5.186, "failures": [], "structure_from_the_learned_potential": {"cubic_cell_side_angstrom": 11.075, "positions_angstrom": {"Ba": [[0.79, 2.074, 7.532], [2.251, 3.467, 3.657], [6.632, 9.713, 6.845], [0.172, 8.846, 0.182], [3.364, 7.597, 8.656]], "O": [[9.553, 7.238, 4.131], [1.393, 1.124, 4.828], [0.84, 8.473, 8.697], [6.973, 6.678, 2.495], [3.866, 9.118, 6.05], [7.801, 5.367, 4.539], [4.539, 8.161, 3.12], [2.213, 0.375, 1.883], [10.545, 9.568, 3.623], [9.448, 0.671, 3.696], [5.884, 4.359, 10.658], [7.309, 6.427, 10.195], [5.604, 5.989, 7.772], [9.94, 4.372, 3.669], [8.705, 6.666, 6.746], [5.119, 5.559, 4.902], [7.377, 4.227, 6.819], [5.667, 10.424, 2.619], [7.321, 1.432, 2.15], [0.301, 6.891, 2.376], [8.156, 0.704, 7.788], [7.876, 9.628, 4.457], [4.158, 6.208, 10.67], [9.942, 10.019, 7.953], [9.538, 2.774, 6.082], [10.614, 0.028, 1.235], [9.825, 0.624, 9.991], [2.367, 5.383, 1.527], [10.756, 3.04, 9.737], [2.391, 8.194, 1.476], [4.777, 2.435, 0.758], [9.813, 4.775, 8.038], [0.125, 2.245, 2.432], [9.142, 2.256, 0.804], [3.959, 0.312, 4.029], [2.281, 6.811, 3.805], [5.883, 2.365, 7.728], [9.693, 7.395, 9.538], [3.522, 1.29, 7.039], [1.504, 0.771, 10.205], [8.374, 9.768, 2.056], [1.95, 9.622, 4.001], [4.046, 3.349, 8.999], [9.113, 7.171, 0.989], [1.36, 10.596, 7.081], [1.207, 5.776, 8.134], [9.544, 5.07, 10.697], [0.023, 8.389, 6.353], [4.46, 0.762, 9.448], [4.048, 10.329, 0.489], [4.887, 2.922, 3.603], [7.96, 3.407, 9.494], [6.865, 0.928, 10.758], [0.203, 5.872, 5.795], [1.919, 3.925, 6.18], [8.049, 9.981, 9.91], [6.146, 7.873, 5.132], [6.1, 8.53, 0.768], [7.738, 4.135, 2.001], [5.364, 9.134, 8.966], [2.178, 2.897, 0.486], [4.995, 5.049, 1.853], [7.424, 2.767, 4.339], [6.396, 0.754, 5.549], [2.796, 6.506, 6.302]], "Si": [[8.962, 10.918, 8.891], [1.944, 6.789, 2.166], [9.503, 4.006, 9.457], [8.853, 6.545, 10.613], [1.642, 5.417, 6.601], [4.396, 1.886, 8.265], [0.345, 9.483, 7.539], [9.033, 10.173, 3.516]], "Zr": [[6.904, 2.79, 0.446], [3.563, 9.887, 2.469], [9.084, 2.612, 2.904], [3.754, 4.295, 0.34], [3.245, 1.102, 0.067], [5.81, 10.095, 10.493], [0.623, 0.298, 3.2], [0.223, 1.861, 0.26], [6.795, 6.223, 6.15], [8.593, 0.218, 0.642], [5.872, 1.184, 3.681], [9.032, 6.039, 2.714], [5.886, 6.525, 0.558], [7.574, 2.159, 6.412], [6.094, 4.27, 8.631], [0.369, 7.808, 4.352], [9.404, 4.719, 5.741], [10.531, 6.823, 7.832], [6.578, 8.667, 3.044], [6.131, 4.496, 3.474], [2.88, 10.897, 5.639], [4.039, 7.392, 4.938]]}}, "structure_relaxed_by_dft": {"cubic_cell_side_angstrom": 11.056, "positions_angstrom": {"Ba": [[0.767, 2.054, 7.513], [2.255, 3.441, 3.646], [6.678, 9.663, 6.858], [0.169, 8.826, 0.188], [3.361, 7.6, 8.634]], "O": [[9.522, 7.227, 4.114], [1.39, 1.111, 4.829], [0.826, 8.461, 8.688], [6.962, 6.653, 2.487], [3.874, 9.101, 6.048], [7.791, 5.348, 4.527], [4.534, 8.126, 3.09], [2.205, 0.365, 1.871], [10.532, 9.543, 3.623], [9.439, 0.664, 3.707], [5.876, 4.354, 10.658], [7.275, 6.403, 10.15], [5.596, 6.011, 7.754], [9.94, 4.367, 3.663], [8.699, 6.669, 6.718], [5.108, 5.551, 4.889], [7.362, 4.234, 6.809], [5.656, 10.395, 2.612], [7.33, 1.416, 2.147], [0.285, 6.866, 2.353], [8.13, 0.719, 7.797], [7.857, 9.613, 4.464], [4.139, 6.19, 10.632], [9.933, 10.038, 7.921], [9.519, 2.762, 6.068], [10.595, 0.026, 1.24], [9.819, 0.644, 9.983], [2.348, 5.35, 1.51], [10.747, 3.052, 9.728], [2.381, 8.17, 1.467], [4.764, 2.419, 0.758], [9.79, 4.774, 8.016], [0.134, 2.234, 2.441], [9.14, 2.259, 0.814], [3.948, 0.316, 4.011], [2.268, 6.788, 3.787], [5.873, 2.395, 7.733], [9.632, 7.425, 9.492], [3.513, 1.318, 7.03], [1.498, 0.758, 10.169], [8.366, 9.747, 2.062], [1.954, 9.593, 3.995], [4.031, 3.362, 9.014], [9.073, 7.189, 0.974], [1.385, 10.577, 7.079], [1.199, 5.77, 8.124], [9.536, 5.099, 10.669], [0.025, 8.386, 6.335], [4.454, 0.764, 9.431], [4.034, 10.282, 0.476], [4.885, 2.905, 3.59], [7.951, 3.411, 9.489], [6.857, 0.922, 10.744], [0.203, 5.869, 5.781], [1.904, 3.905, 6.171], [8.054, 9.968, 9.908], [6.132, 7.863, 5.113], [6.108, 8.508, 0.767], [7.733, 4.12, 2.006], [5.365, 9.122, 8.95], [2.16, 2.873, 0.477], [4.977, 5.042, 1.85], [7.409, 2.752, 4.339], [6.36, 0.741, 5.571], [2.794, 6.49, 6.289]], "Si": [[8.956, 10.915, 8.887], [1.931, 6.758, 2.15], [9.491, 4.015, 9.444], [8.815, 6.565, 10.577], [1.637, 5.401, 6.591], [4.388, 1.905, 8.262], [0.353, 9.475, 7.524], [9.021, 10.15, 3.526]], "Zr": [[6.899, 2.783, 0.45], [3.554, 9.854, 2.457], [9.086, 2.608, 2.915], [3.734, 4.271, 0.317], [3.227, 1.082, 0.067], [5.806, 10.08, 10.485], [0.626, 0.283, 3.203], [0.227, 1.862, 0.26], [6.793, 6.221, 6.127], [8.585, 0.219, 0.662], [5.865, 1.167, 3.685], [9.024, 6.024, 2.687], [5.855, 6.504, 0.553], [7.545, 2.156, 6.413], [6.093, 4.303, 8.632], [0.361, 7.781, 4.347], [9.394, 4.706, 5.728], [10.509, 6.822, 7.817], [6.572, 8.638, 3.032], [6.115, 4.488, 3.468], [2.9, 10.884, 5.644], [4.028, 7.379, 4.923]]}}, "run_times": ["melt and quench on the learned potential PET-MAD-S 1.6 (with VASP's single points, to correct its pressure), 6 runs (100 atoms): 3,883 to 5,803 s each on 4 vCPUs (AMD EPYC, Intel Xeon).", "r²SCAN+rVV10 relaxation in VASP, 6 runs (100 atoms): 286 to 2,163 s each on 16 vCPUs (AMD EPYC, Intel Xeon).", "r²SCAN response to a field in VASP, 4 runs (100 atoms): 1,108 to 2,619 s each on 16 vCPUs (AMD EPYC, Intel Xeon).", "r²SCAN+rVV10 force constants in VASP, 4 runs (100 atoms): 503 to 1,012 s each on 16 vCPUs (AMD EPYC, Intel Xeon).", "r²SCAN+rVV10 elastic constants in VASP, 6 runs (100 atoms): 824 to 1,420 s each on 16 vCPUs (AMD EPYC, Intel Xeon).", "HSE06 levels in VASP, 4 runs (100 atoms): 339 to 445 s each on 16 vCPUs (AMD EPYC).", "r²SCAN optical spectrum in VASP, 4 runs (100 atoms): 784 to 2,139 s each on 16 vCPUs (AMD EPYC, Intel Xeon)."]}